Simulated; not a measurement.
{"formula": "Si3N4", "space_group": "P31c", "property": "point defect", "of": {"defect": "interstitial Ta"}, "method": {"name": "r²SCAN supercell at one k-point, searched from several starting structures in PBEsol, corrected for its size, and set against HSE06's band edges, with the energies of the states that are stable or nearly so from a larger supercell of 168 atoms", "program": "VASP 6.6.1, with our DFT code for the band edges and the permittivity, and pydefect 0.10.1 for the correction", "known_error": "Twenty-nine levels of Ti to Cu, nearly all in tetrahedral semiconductors, were 0.2 eV from measured ones on average, but both in gaps of over 3.5 eV were 0.8 too high; formation energies were 0.5 eV off for Schottky and Frenkel pairs, nearly all in halides, and a like calculation of neutral oxygen vacancies was 0.8 eV off; those tests had no larger supercell and no 4d or 5d guest."}, "notes": ["Charges from +5 to −3 were calculated, in a supercell of 84 atoms whose images lie 9.6 Å apart. There, at one mean-value k-point, away from Γ, VASP relaxed 45 defect structures with PBEsol, and then, with r²SCAN, the best at each charge that the defect held. A relaxation stops, often at its first step in the second functional, once it is predicted to gain under 4 meV more in the first or 8 meV in the second, and that gain is counted. One that runs out of steps may have up to 50 meV left. The size correction (after Kumagai and Oba) uses a static permittivity of 7.6 to 7.8 by axis.", "Spin–orbit coupling is left out, though it is strong in the 5d shell of Ta, so any level or spin that involves that shell is less sure.", "The remaining notes are on the crystal's structure and ground state.", "The gap in r²SCAN is typically 20 to 30% too narrow, by our tests."], "caution": "Some of these results are doubtful; see the notes after them.", "values": {"host_band_gap_eV": 6.13, "stable_charges": [4, 3, 2, 1, -1, -3], "further_charges_may_be_stable": true, "transition_levels": [{"charges": "+4/+3", "above_valence_band_eV": 0.01, "below_conduction_band_eV": 6.13}, {"charges": "+3/+2", "above_valence_band_eV": 2.16, "below_conduction_band_eV": 3.97}, {"charges": "+2/+1", "above_valence_band_eV": 2.77, "below_conduction_band_eV": 3.37}, {"charges": "+1/-1", "above_valence_band_eV": 4.7, "below_conduction_band_eV": 1.43}, {"charges": "-1/-3", "above_valence_band_eV": 5.53, "below_conduction_band_eV": 0.6}], "formation_energy_with_fermi_level_at_valence_band_top_eV": {"+5": -0.98, "+4": -1.54, "+3": -1.53, "+2": 0.63, "+1": 3.4, "0": 8.28, "-1": 12.8, "-2": 18.4, "-3": 23.86}, "formation_energy_with_fermi_level_in_mid_gap_eV": 6.47, "growth_for_these_energies": {"favours_the_defect": "most", "chemical_potentials_from_elements_at_0_K_eV": {"Ta": -0.81}, "in_equilibrium_with": ["solid TaN from the Materials Project", "solid Ta₅Si₃ from the Materials Project"]}, "unpaired_electrons": {"+4": 1, "+3": 2, "+2": 1, "+1": 0, "-1": 0, "-3": 0}, "capture_of_a_carrier": {"charge_before": 2, "captures": "electron", "zero_phonon_line_eV": 3.37, "relaxation_energy_eV": 0.53, "mean_phonon_energy_meV": 82, "huang_rhys_factor": 6.5, "classical_barrier_to_nonradiative_capture_eV": 3.82, "emission_peak_if_radiative_eV": 2.84, "emission_width_at_300_K_eV": 0.51}}, "structure": {"cell": {"a": 7.752, "c": 5.62}, "sites": [["Si", "6c", 0.082, 0.5125, 0], ["Si", "6c", 0.0863, 0.8329, 0.2921], ["N", "2a", 0, 0, 0.2927], ["N", "2b", "1/3", "2/3", 0.9444], ["N", "6c", 0.0034, 0.6852, 0.0386], ["N", "6c", 0.0455, 0.3902, 0.2727]], "relaxed_in": "r²SCAN", "starting_structure": "a calculated one from the Materials Project"}, "ground_state": {"method": "r²SCAN", "program": "our DFT code", "energy_above_hull_meV_per_atom": 0, "magnetic_order": "none"}, "notes_on_the_results": {"notes": ["Aligned by the mean electrostatic potential, HSE06's valence-band top lies 0.70 eV below r²SCAN's, and its conduction-band bottom 0.10 eV above r²SCAN's, whose gap is 5.33 eV with the supercell's settings. Unless it is said below, a deep level stays put while those edges move, so its depth changes by that edge's shift.", "With r²SCAN, VASP also relaxed the states that are stable or nearly so in a larger supercell, of 168 atoms whose images lie 13.4 Å apart, and corrected them likewise. That changed their energies by +0.05 eV at +4, 0.00 eV at +3, −0.04 eV at +2, −0.04 eV at +1, +0.01 eV at 0, +0.16 eV at −1, +0.30 eV at −2 and +0.23 eV at −3. The results include those changes, while the structures, the relaxation that follows a capture and any other state's energy are the first cell's. Counting from the valence-band top, the first cell alone gave (+4/+3) at 0.05 eV; (+3/+2) at 2.20 eV; (+2/+1) at 2.77 eV; (+1/−1) at 4.60 eV; (−1/−2) at 5.46 eV; (−2/−3) at 5.53 eV.", "The level (+1/−1) takes more than one electron at once (negative U), and there the charge 0 lies 0.18 eV higher. The level (−1/−3) takes more than one electron at once, but there the charge −2 lies 0.07 eV higher, so near that a negative U isn't shown.", "At a charge of +3, with two unpaired electrons and 90% of the atoms' spin on one Ta, it has 8 N at 2.35 to 2.87 Å. At a charge of +2, with one unpaired electron and 91% of the atoms' spin on one Ta, it has 8 N at 2.34 to 2.65 Å. At a charge of +4, with one unpaired electron and 88% of the atoms' spin on one Ta, it has 7 N at 2.21 to 2.59 Å. At a charge of +1, it has 8 N at 2.38 to 2.75 Å and 6 Si at 2.89 Å. At a charge of −1, it has 7 N at 2.37 to 2.88 Å and 5 Si at 2.52 to 2.81 Å, and one N atom has moved 0.7 Å away from it.", "From its element at 0 K, whatever else that would form, it costs 0.81 eV less.", "At a charge of +2 the defect can capture an electron from the conduction-band bottom, which frees 3.37 eV. The atoms then move, by 1.4 amu^½ Å in mass-weighted distance, and give 0.53 eV to phonons, so the emission peaks at 2.84 eV. Of that relaxation, 0.22 eV is the correction for the cell's size, mostly for the ions' polarisation beyond it. The motion and its forces are only those within the cell. By the forces that set off that motion, the phonons' mean energy is 82 meV, and so the Huang–Rhys factor is 6.5. That makes the band 0.49 eV wide at half its height in the cold, and 0.51 eV at 300 K. The two states' parabolas cross 3.8 eV up, which is the classical barrier to capture without light. Any error in HSE06's gap passes into these energies. Stiff modes rule the phonons' mean energy, so the Huang–Rhys factor is a lower bound. This isn't the light of a transition within Ta's own d or f shells, which wasn't calculated. The electron is taken from its band's edge, though by this method it first traps itself in this crystal, by 0.36 eV, which would lower the zero-phonon line by as much. In our tests in GaN, this method's emission peaks were 0.15 to 0.9 eV too low.", "Where Ta has a partly filled d or f shell, its levels are less sure, since r²SCAN misplaces such a shell. That near the valence-band top, and at so high a charge, (+4/+3) may not lie in the gap at all, given the error of the correction for the cell's size.", "N₂ is taken as no richer than at 1000 K and 1 bar, and all else is at 0 K. With the Fermi level less than 0.51 eV above the valence-band top its energy is below zero, so it would form until it had pushed the Fermi level back.", "At a charge of +5, where it isn't stable, the last carriers may be the band's own, which only so small a cell holds near the defect. The size correction reaches 7.0 eV in the first supercell, so the energy at a charge of +5, +4 and +3 is less sure. The level (+4/+3) lies inside r²SCAN's own valence band, and would leave the gap if it moved with that edge to HSE06's. By this method, the last hole at a charge of +4 is bound hardly more deeply, if at all, than one that traps itself in the perfect crystal, which gains perhaps 0.29 eV with its self-interaction avoided. So it may belong or pass to the host, and that charge may not be stable. Its structure at a charge of −3 isn't described here, and may differ by bonds that are broken or made. Each charge's spin was chosen at a k-point that splits degenerate levels, and in PBEsol unless another came close there, so a higher one may be the true one. Only its likeliest places were calculated, so a lower one may have been missed. Only the nearest neighbours are listed, so longer bonds may be left out. HSE06 often makes so wide a gap too narrow, by a few tenths of an eV or, in the widest, by over 2 eV, so levels may lie further from one edge or both than is given, and one just inside the true gap may be missed. The edges' error also passes into the formation energies of charged states, and of those with a shallow or localised carrier.", "Another form of this crystal is 3 meV per atom lower, so this one may be unstable to a distortion that this supercell can't hold.", "The functionals r²SCAN, HSE06 and DD-RSH-CAM agree that this defect can turn positive (a donor level) or negative (an acceptor level), but not on its charges: in r²SCAN and DD-RSH-CAM it is stable at a charge of +4, +3, +2, +1, −1 and −3; in HSE06 at +3, +2, +1, −1 and −3. A level counts here however deep it is, and needn't dope the crystal. Further charges may be stable in r²SCAN and DD-RSH-CAM. Of the levels that can be compared, (+3/+2) differs most: r²SCAN, HSE06 and DD-RSH-CAM put it 35%, 32% and 37% of the way up their gaps, and differ by 5% of the gap. These results aren't independent: each hybrid starts from r²SCAN's structures and spins and tries no other charge, and r²SCAN takes HSE06's band edges.", "Across a series of dopants between the atoms in this crystal, r²SCAN, HSE06 and DD-RSH-CAM agree on the trend of the levels that all three give as values. Among 6 dopants, 23 pairs of those levels have the same charges and lie at least 5% of the gap apart in some functional, and all three put 23 of these pairs in the same order. That leaves out any level that one of them doesn't settle, on which they may agree less. On whether a dopant can turn positive, negative, both or neither anywhere in the gap, they agree for 6 of the 6 whose stable charges all three give."]}, "run_times": {"this_property": ["Our DFT code, r²SCAN single point (28 atoms, 36 k-points): 8 s on 4 vCPUs (AMD EPYC).", "Our DFT code, HSE06 single point with band energies (28 atoms, 24 k-points, bands at 1 k-point): 51 s on 16 vCPUs (AMD EPYC).", "Our DFT code, r²SCAN single point with band energies (28 atoms, 80 k-points, bands at 4 k-points): 10 s on 4 vCPUs (AMD EPYC).", "Our DFT code, r²SCAN DFPT Γ-point phonons, permittivity and Born charges with their ground state (28 atoms, 36 k-points, further k-points of its own for the field's response): 52 s on 16 vCPUs (AMD EPYC).", "pydefect, finite-size charge corrections, 59 runs: 2 to 3 s each on 4 vCPUs, summing to 2.4 min.", "Its runs, timed or not, include those on the perfect crystal, and any on an element, but not those behind its hull of competing phases."]}}